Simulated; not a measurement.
{"formula": "BaIn2O4", "space_group": "P2_1/m", "property": "doping limits", "method": {"name": "r²SCAN supercells of the charged native defects, at one k-point, corrected for their size, and set against HSE06's band edges", "program": "VASP 6.6.1, with our DFT code for the band edges and the permittivity, and pydefect 0.10.1 for the correction", "known_error": "Where two crystals' limits differed by 0.75 eV or more, the one with the lower value had reached the higher measured carrier density in 26 of 26 p-type pairs, mostly against three oxides, and 36 of 47 n-type ones, and in wide gaps the limits can be too hopeful by 0.7 eV or more."}, "notes": ["The limits are from vacancies of Ba, In and O; interstitial Ba, In and O; the antisites O on Ba, O on In, Ba on O, In on O, In on Ba and Ba on In. Of the sites of O, only three were calculated. Net charges are in brackets, with any spin. With its electrons paired, each is taken at its usual charges, or, if it has none, at growing charges of both signs, up to one that is too great for it, and beyond 4 only as far as its ions' full charges lead. Unpaired electrons are tried where one of those states has a level for them. A listed state needn't be the defect's stable one anywhere in the gap, and at a high charge may include carriers that the host traps beside it. The supercell has 70 atoms, and its images lie 10.2 Å apart. There, at one mean-value k-point, away from Γ, VASP relaxed 116 defect structures with PBEsol, and then, with r²SCAN, each defect's best at each charge that it held. A relaxation stops, often at its first step in the second functional, once it is predicted to gain under 4 meV more in the first or 8 meV in the second, and that gain is counted. One that runs out of steps may have up to 50 meV left. The size correction (after Kumagai and Oba) uses a static permittivity of 10.5 to 13.6 by axis.", "A limit is the Fermi level at which the first of these native defects costs nothing, and says nothing of whether a dopant dissolves or is shallow.", "The remaining notes are on the crystal's structure and ground state.", "The gap in r²SCAN is typically 20 to 30% too narrow, by our tests."], "caution": "Some of these results are doubtful; see the notes after them.", "values": {"host_band_gap_eV": 3.7, "p_type_limit_above_valence_band_eV": 1.02, "n_type_limit_below_conduction_band_eV": -0.43, "growth_for_these_limits": "the best for each doping"}, "structure": {"cell": {"a": 6.379, "b": 4.352, "c": 8.09, "beta": 101.19}, "sites": [["Ba", "2e", 0.2315, 0.25, 0.4267], ["In", "2e", 0.3457, 0.25, 0.8684], ["In", "2e", 0.8442, 0.25, 0.8883], ["O", "2e", 0.0396, 0.25, 0.6946], ["O", "2e", 0.1454, 0.25, 0.0702], ["O", "2e", 0.5593, 0.25, 0.6895], ["O", "2e", 0.6376, 0.25, 0.0693]], "relaxed_in": "r²SCAN", "starting_structure": "a calculated one from the Open Quantum Materials Database"}, "ground_state": {"method": "r²SCAN", "program": "our DFT code", "energy_above_hull_meV_per_atom": 0, "magnetic_order": "none"}, "notes_on_the_results": {"notes": ["Aligned by the mean electrostatic potential, HSE06's valence-band top lies 0.72 eV below r²SCAN's, and its conduction-band bottom 0.21 eV above r²SCAN's, whose gap is 2.78 eV with the supercell's settings. The chemical potentials are bounded by the crystal's competing phases, calculated in our DFT code with r²SCAN at 0 K, and by O₂ at 1000 K and 1 bar, with free energies from CODATA and the NIST-JANAF tables. Any lower form of its own formula is ignored.", "p-type limit: 1.02 eV, counted from the valence-band top into the gap. With the Fermi level there, the O vacancy (2+) costs nothing. This is in the growth that favours p-type doping most, with chemical potentials, counted from the elements at 0 K, of −4.56 eV for Ba, −3.11 eV for In and −1.10 eV for O, in equilibrium with O₂ gas at 1000 K and 1 bar and solid Ba₂In₂O₅ from the Materials Project.", "In that growth, with the Fermi level at the valence-band top, the formation energies, in the order in which the donors would pin it, are −2.04 eV for the O vacancy (2+), −1.32 eV for interstitial In (3+), −2.12 eV for In on O (5+), −0.67 eV for interstitial Ba (2+), −1.32 eV for Ba on O (4+), −0.22 eV for In on O (4+, spin 1/2), 0.37 eV for In on O (3+), 0.65 eV for Ba on O (3+, spin 1/2), 0.65 eV for interstitial In (2+, spin 1/2), 0.58 eV for the O vacancy (+, spin 1/2), 0.68 eV for In on Ba (+), 2.80 eV for Ba on O (2+), 2.90 eV for In on O (2+, spin 1/2), 2.59 eV for interstitial In (+), 5.08 eV for O on In (+, spin 1) and 5.53 eV for In on O (+). Around the O vacancy (2+), its 4 nearest In (at first 2.15 to 2.23 Å away) move about 0.2 Å outwards.", "n-type limit: −0.43 eV, counted from the conduction-band bottom into the gap, and so inside the band. Only with the Fermi level there would the In vacancy (3−) cost nothing. In a gap this wide, the error in that edge leaves it open whether n-type doping is hindered. This is in the growth that favours n-type doping most, with chemical potentials, counted from the elements at 0 K, of −2.49 eV for Ba, 0.00 eV for In and −3.18 eV for O, in equilibrium with elemental In and solid Ba₂In₂O₅ from the Materials Project.", "In that growth, with the Fermi level at the conduction-band bottom, the formation energies, in the order in which the acceptors would pin it, are 1.28 eV for the In vacancy (3−), 0.90 eV for the Ba vacancy (2−), 1.68 eV for interstitial O (2−), 4.45 eV for O on In (5−), 3.81 eV for O on Ba (4−), 4.46 eV for O on In (4−, spin 1/2), 1.26 eV for In on Ba (−), 1.36 eV for Ba on In (−), 4.27 eV for O on Ba (3−, spin 1/2), 3.17 eV for the In vacancy (2−, spin 1/2), 5.01 eV for O on In (3−), 5.77 eV for In on O (3−), 4.76 eV for In on O (2−, spin 1/2), 5.13 eV for O on Ba (2−), 2.63 eV for interstitial O (−, spin 1/2), 6.75 eV for O on In (2−, spin 1/2), 3.98 eV for In on O (−), 6.75 eV for O on Ba (−, spin 1/2) and 8.75 eV for O on In (−). Where a defect costs more at a greater charge, by these energies it never takes that charge with the Fermi level in the gap. Around the In vacancy (3−), its 6 nearest O (at first 2.15 to 2.20 Å away) move by 0.1 to 0.3 Å outwards.", "HSE06 often falls short in a gap this wide. DD-RSH-CAM, a hybrid whose exact exchange follows the crystal's screening in r²SCAN, puts the band edges 5.0 eV apart, by our DFT code and without spin–orbit coupling. In oxides that is often 0.5 eV or more too wide. With its edges in place of HSE06's, the same defects would give a p-type limit of 2.00 eV and an n-type limit of −0.08 eV. In our tests on four oxides and nitrides, published n-type limits lay within about 0.2 eV of DD-RSH-CAM's, and three p-type ones between the two hybrids'.", "O on Ba (2+), O on Ba (+), O on In (3+), O on In (2+) and the Ba vacancy (−) are left out, since each doesn't hold that charge here, and takes electrons from the valence band or from distant atoms. Ba on O (2−) and Ba on O (−) are left out, since each doesn't hold that charge here, and gives electrons to the conduction band or to distant atoms. Whether a defect holds a charge was tested only in PBEsol or r²SCAN, so a state that is left out might be held with the Fermi level between r²SCAN's band edge and HSE06's. The n-type limit lies beyond r²SCAN's own band edge, so such a state could pin the Fermi level sooner. A hole or an electron in a wide orbital that is made of a band's own states is taken to move with that band's edge from r²SCAN to HSE06. The formation energies above include that change, which is 0.42 eV for In on O (3−) and 0.21 eV for In on O (2−, spin 1/2)."]}, "run_times": {"this_property": ["Our DFT code, r²SCAN single point (14 atoms, 48 k-points): 9 s on 4 vCPUs (AMD EPYC).", "Our DFT code, HSE06 single point with band energies (14 atoms, 50 k-points, bands at 1 k-point): 73 s on 16 vCPUs (AMD EPYC).", "Our DFT code, r²SCAN single point with band energies (14 atoms, 80 k-points, bands at 4 k-points): 11 s on 4 vCPUs (AMD EPYC).", "Our DFT code, r²SCAN DFPT Γ-point phonons, permittivity and Born charges with their ground state (14 atoms, 72 k-points, further k-points of its own for the field's response): 38 s on 16 vCPUs (AMD EPYC).", "pydefect, finite-size charge corrections, 153 runs: 2 to 3 s each on 4 vCPUs, summing to 6.4 min.", "Our DFT code, r²SCAN DFPT permittivity and Born charges with their ground state (14 atoms, 72 k-points, further k-points of its own for the field's response): 19 s on 16 vCPUs (AMD EPYC).", "Our DFT code, RPA@r²SCAN dielectric matrix at one q-point with its ground state (14 atoms, 2 k-points, 919 empty bands, 150 eV screening cutoff): 17 s on 16 vCPUs (AMD EPYC).", "Our DFT code, DD-RSH-CAM single point (14 atoms, 50 k-points): 54 s on 16 vCPUs (AMD EPYC).", "Our DFT code, DD-RSH-CAM's screened stand-in single point with band energies, 2 runs (14 atoms, 50 k-points, bands at 1 k-point): 56 to 89 s each on 16 vCPUs (AMD EPYC).", "Its runs, timed or not, include those on the perfect crystal, and any on an element, but not those behind its hull of competing phases."]}}